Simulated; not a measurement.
{"material": "AlN with Y on 16.7% of the cation sites, as a (0001) film at +2% biaxial strain", "wanted": "its permittivity, stiffness and piezoelectric constants", "series": ["AlN with 8 X on cation sites, in a cell of 48 formula units, as a film at +2% strain: the element X changes", "AlN with n Y on cation sites, in a cell of 48 formula units, as a film at +2% strain: the number n changes", "AlN with 8 Y on cation sites, in a cell of 48 formula units, as a film: the strain changes", "Wurtzites with 8 Y on cation sites, in a cell of 48 formula units, as a film at +2% strain: the host changes"], "method": "Plane-wave PAW DFT in our DFT code, at 0 K, in a neutral periodic cell of 48 formula units, Al40Y8N48, with a smooth cutoff centred at 570 eV (510 in HSE06). Structures were searched with the learned potential PET-MAD, and relaxed on the forces of r²SCAN+rVV10. The cations are in one fixed quasi-random arrangement. The film is a bulk cell with no surfaces, whose plane is held at this strain from the same composition's stress-free wurtzite phase (positive is tensile). Its height is free. Values in r²SCAN, PBEsol and LDA are each relaxed again in that functional, on its own lattice. Gaps are between the last filled and the first empty level on four k-points that include Γ, after a search for lower electronic states, and HSE06's are on the r²SCAN+rVV10 structures. Optical permittivities and Born charges are by perturbation theory, on k-points that our DFT code refines. The ions' harmonic response, the stiffness and the Berry phases are by finite differences on the k-point (¼, ¼, ¼).", "definitions": "Permittivities are relative and at fixed strain, stiffnesses are at fixed field, and piezoelectric constants are the proper ones. All are those of one domain, with no part from moving walls, hopping defects or a change of phase. Axis 3 is c, from a cation to the anion that it bonds along c, and the tensors are averaged about it. d33f = e33/C33 and e31f = e31 − e33·C13/C33 are a clamped film's, kt² = e33²/(e33² + ε₀·ε33·C33), and the sound speed is the longitudinal one at open circuit. Stiffnesses are the slopes of the stress in the strained state, and C13 is that of σ3. The effective polar frequency is that at which one vibration with all the Born charges' strength would give the ions' part of the permittivity. The shifts are means along axis 3, for a field or a strain along it, and linearity is tested only there. Coordinations are Hoppe's effective ones.", "known_errors": ["Mean errors of r²SCAN+rVV10 against measurements at room temperature, with marks that were set beforehand: undoped wurtzites' stiffness, 5% on 15 values (mark 10%); undoped wurtzites' piezoelectric constants, 17% on 6 values (mark 20%); undoped wurtzites' static permittivity, 8% on 5 values (mark 15%); AlScN's stiffness, 5% on 14 values (mark 10%) and 8% on 6 changes with doping (mark 50%); AlScN's piezoelectric constants e, 10% on 11 values (mark 20%) and 22% on 2 changes with doping (mark 50%); AlScN's piezoelectric constants d, 13% on 7 values (mark 30%); d33 in wurtzite alloys other than AlScN, 57% on 4 values (mark 30%), which misses; their gain in d33, 37% on 6 changes with doping (mark 50%); AlN alloys' coupling, 36% on 7 values (mark 30%) and 65% on 2 changes with doping (mark 50%), which misses; AlN alloys' sound speed, 6% on 5 values (mark 7%) and 20% on 3 changes with doping (mark 50%); AlN alloys' static permittivity, 19% on 8 values (mark 20%); wurtzites' optical permittivity, 12% on 11 values (mark 10%) and 37% on 5 changes with doping (mark 50%), which misses.", "For AlN and its alloys alone, the sizes were off by these amounts: static permittivity −35 to +15% (9 values); constants e −13 to +24% (14 values); constants d −22 to +28% (9 values); coupling −4 to +94% (7 values); stiffness −16 to +14% (19 values); optical permittivity −6 to −3% (3 values).", "Most alloys' measured values are films' or resonators', and laboratories differ by up to about half, so that error may not all be the method's. Strained films, GaN's piezoelectric constants and hosts other than AlN, GaN and ZnO weren't checked against measurements.", "Against denser k-meshes, in three alloys, the semilocal permittivities, stiffnesses and e33 moved by 0.2% at most, and the shears' e by under 2%.", "In 8 polar cells VASP, along our DFT code's patterns of shifts, differed on average by 12.6% in the ions' part of ε33, 1.2% in e33 and 0.3% in C33.", "In 12 nitride alloys, the standard deviation between two or three quasi-random arrangements was 0 to 8% in e33, 1 to 12% in d33f and 0 to 5% in ε33."], "phases": {"wurtzite": {"static_permittivity_33": {"r²SCAN+rVV10": 11.93, "r²SCAN": 11.97, "PBEsol": 12.89, "LDA": 12.56}, "static_permittivity_11": {"r²SCAN+rVV10": 9.49, "r²SCAN": 9.54, "PBEsol": 10.01, "LDA": 9.79}, "optical_permittivity_33": {"r²SCAN+rVV10": 4.87, "r²SCAN": 4.85, "PBEsol": 5.35, "LDA": 5.25}, "optical_permittivity_11": {"r²SCAN+rVV10": 4.75, "r²SCAN": 4.73, "PBEsol": 5.18, "LDA": 5.1}, "e33_C_per_m2": {"r²SCAN+rVV10": 2.15, "r²SCAN": 2.09, "PBEsol": 2.32, "LDA": 2.39}, "e31_C_per_m2": {"r²SCAN+rVV10": -0.61, "r²SCAN": -0.58, "PBEsol": -0.66, "LDA": -0.69}, "e15_C_per_m2": {"r²SCAN+rVV10": -0.24, "r²SCAN": -0.22, "PBEsol": -0.25, "LDA": -0.27}, "d33f_pm_per_V": {"r²SCAN+rVV10": 8.34, "r²SCAN": 8.13, "PBEsol": 10.03, "LDA": 9.85}, "e31f_C_per_m2": {"r²SCAN+rVV10": -1.54, "r²SCAN": -1.47, "PBEsol": -1.77, "LDA": -1.85}, "thickness_coupling_kt2_percent": {"r²SCAN+rVV10": 14.5, "r²SCAN": 13.9, "PBEsol": 16.9, "LDA": 17.4}, "C33_GPa": {"r²SCAN+rVV10": 258, "r²SCAN": 258, "PBEsol": 231, "LDA": 242}, "C11_GPa": {"r²SCAN+rVV10": 295, "r²SCAN": 293, "PBEsol": 278, "LDA": 291}, "C12_GPa": {"r²SCAN+rVV10": 120, "r²SCAN": 116, "PBEsol": 117, "LDA": 125}, "C13_GPa": {"r²SCAN+rVV10": 111, "r²SCAN": 109, "PBEsol": 111, "LDA": 117}, "C44_GPa": {"r²SCAN+rVV10": 106, "r²SCAN": 106, "PBEsol": 99, "LDA": 103}, "sound_speed_along_c_km_per_s": {"r²SCAN+rVV10": 9.09, "r²SCAN": 9.08, "PBEsol": 8.75, "LDA": 8.88}, "gap_eV": {"r²SCAN+rVV10": 3.73, "r²SCAN": 3.75, "PBEsol": 3.1, "LDA": 3.28, "HSE06": 4.46}, "lattice_constants_A": {"r²SCAN+rVV10": [3.288, 4.991], "r²SCAN": [3.293, 5.001], "PBEsol": [3.295, 4.981], "LDA": [3.27, 4.939]}, "what_explains_them_in_r²SCAN+rVV10": {"c_over_a": 1.518, "mean_u": 0.3944, "least_and_most_buckling_of_a_column_A": [0.14, 0.64], "volume_per_cation_site_A3": 23.37, "density_g_per_cm3": 3.646, "by_element": {"Al": {"coordination": 3.9, "bond_A": 1.924, "bader_charge_e": 2.49, "born_charge_11_33_e": [2.58, 2.72], "shift_against_N_pm_per_MV_per_cm": 0.27, "shift_against_N_pm_per_percent_of_strain": 1.08}, "Y": {"coordination": 4.2, "bond_A": 2.232, "bader_charge_e": 1.99, "born_charge_11_33_e": [3.16, 3.47], "shift_against_N_pm_per_MV_per_cm": 0.49, "shift_against_N_pm_per_percent_of_strain": 2.23}, "N": {"coordination": 3.7, "bond_A": 1.942, "bader_charge_e": -2.4, "born_charge_11_33_e": [-2.68, -2.85]}}, "mean_stress_in_the_plane_GPa": 6.8, "effective_polar_frequency_11_33_per_cm": [573, 499], "ions'_part_of_the_permittivity_33": {"linear": 7.06, "between fields of ±1 MV/cm": 7.05}, "with_the_ions_clamped": {"e33_C_per_m2": -0.38, "C33_GPa": 381}, "ions'_part_of_e33_C_per_m2": {"linear": 2.53, "between strains of ±0.5%": 2.53}}}}, "changes": {"from": "AlN with Y on 16.7% of the cation sites, as a (0001) film at 0% biaxial strain", "the wurtzite phase's static permittivity along c": {"r²SCAN+rVV10": 0.58, "r²SCAN": 0.57, "PBEsol": 0.77, "LDA": 0.73, "methods_agree_on_the_sign": "yes"}, "the wurtzite phase's e33, in C/m²": {"r²SCAN+rVV10": 0.36, "r²SCAN": 0.35, "PBEsol": 0.41, "LDA": 0.41, "methods_agree_on_the_sign": "yes"}, "the wurtzite phase's d33 with its plane clamped, in pm/V": {"r²SCAN+rVV10": 2.19, "r²SCAN": 2.15, "PBEsol": 2.85, "LDA": 2.72, "methods_agree_on_the_sign": "yes"}, "the wurtzite phase's thickness coupling kt², in %": {"r²SCAN+rVV10": 4.6, "r²SCAN": 4.6, "PBEsol": 5.6, "LDA": 5.5, "methods_agree_on_the_sign": "yes"}, "the wurtzite phase's C33, in GPa": {"r²SCAN+rVV10": -33, "r²SCAN": -33, "PBEsol": -34, "LDA": -36, "methods_agree_on_the_sign": "yes"}}, "r²SCAN+rVV10_structure_of_the_wurtzite_phase": {"cell_A": [[9.865, 0.0, 0.0], [0.0, 11.391, 0.0], [0.0, 0.0, 9.982]], "fractional_positions": {"Al": "0.0031 0.0007 0.0007; 0.1618 0.2467 0.9986; 0.9967 0.1611 0.2493; 0.1601 0.4076 0.2461; 0.9921 0.0005 0.5020; 0.1544 0.2508 0.4996; 0.9970 0.1661 0.7500; 0.1603 0.4088 0.7548; 0.0107 0.5056 0.9961; 0.1569 0.7564 0.0028; 0.0047 0.6757 0.2513; 0.1536 0.9236 0.2480; 0.9935 0.4988 0.5086; 0.1513 0.7590 0.5042; 0.9950 0.6690 0.7508; 0.1564 0.9226 0.7557; 0.3272 0.9993 0.0041; 0.4995 0.2513 0.0067; 0.3282 0.1753 0.2454; 0.5078 0.3998 0.2521; 0.5058 0.2423 0.4950; 0.3287 0.1579 0.7545; 0.3304 0.4885 0.0136; 0.4958 0.7548 0.9980; 0.5071 0.9258 0.2551; 0.5127 0.7557 0.5118; 0.4978 0.9195 0.7508; 0.8336 0.2500 0.9943; 0.6714 0.1589 0.2565; 0.6760 0.9970 0.5051; 0.8336 0.2500 0.5072; 0.6680 0.1646 0.7441; 0.8413 0.4198 0.7560; 0.6633 0.4983 0.9984; 0.8478 0.7519 0.9986; 0.8405 0.9203 0.2560; 0.6794 0.5011 0.5124; 0.8351 0.7494 0.5077; 0.6782 0.6735 0.7563; 0.8434 0.9141 0.7478", "Y": "0.3297 0.0036 0.4855; 0.5056 0.4023 0.7426; 0.3264 0.6730 0.2360; 0.3272 0.4902 0.4765; 0.3263 0.6716 0.7436; 0.6700 0.0013 0.9877; 0.8447 0.4125 0.2411; 0.6699 0.6733 0.2406", "N": "0.9971 0.0046 0.1916; 0.1564 0.2460 0.1889; 0.9941 0.1633 0.4440; 0.1293 0.4043 0.4336; 0.9977 0.0058 0.6929; 0.1622 0.2447 0.6949; 0.9978 0.1650 0.9408; 0.1665 0.4109 0.9472; 0.0296 0.5193 0.1835; 0.1460 0.7701 0.1887; 0.9969 0.6633 0.4457; 0.1382 0.9127 0.4359; 0.0033 0.5010 0.7015; 0.1374 0.7668 0.6928; 0.0041 0.6662 0.9398; 0.1648 0.9201 0.9481; 0.3300 0.0059 0.2071; 0.5051 0.2380 0.1971; 0.3277 0.1975 0.4333; 0.5315 0.4041 0.4518; 0.3251 0.9949 0.7081; 0.4954 0.2147 0.6813; 0.3320 0.1666 0.9492; 0.4944 0.4152 0.9629; 0.3352 0.4698 0.2130; 0.4986 0.7790 0.1817; 0.3321 0.6925 0.4731; 0.5245 0.9111 0.4452; 0.3136 0.4849 0.6949; 0.5243 0.7610 0.7006; 0.3277 0.6603 0.9794; 0.4765 0.9108 0.9380; 0.6728 0.9990 0.2106; 0.8318 0.2258 0.1842; 0.6732 0.1616 0.4490; 0.8342 0.4153 0.4651; 0.6737 0.9983 0.7059; 0.8332 0.2522 0.6984; 0.6633 0.1922 0.9314; 0.8403 0.4195 0.9545; 0.6502 0.4880 0.1848; 0.8567 0.7644 0.1879; 0.6706 0.6643 0.4642; 0.8349 0.9135 0.4501; 0.6895 0.5123 0.7047; 0.8372 0.7520 0.6975; 0.6702 0.6704 0.9548; 0.8591 0.9073 0.9355"}}, "run_times": ["one phase's search with PET-MAD, and its r²SCAN+rVV10 relaxations in our DFT code (96 atoms): 133 s on 4 vCPUs (AMD EPYC).", "one phase's search with PET-MAD, and its r²SCAN+rVV10 relaxations in our DFT code (96 atoms): 184 s on 8 vCPUs (AMD EPYC).", "one phase's r²SCAN+rVV10 relaxations in our DFT code as a clamped film, with starts and steps from PET-MAD (96 atoms): 313 s on 8 vCPUs (Intel Xeon).", "r²SCAN+rVV10 relaxations and responses to fields and strains, for 1 phase, in our DFT code (96 atoms): 1,567 s on 16 vCPUs (AMD EPYC).", "the phases relaxed again in r²SCAN, in our DFT code, with steps from PET-MAD (96 atoms): 87 s on 8 vCPUs (Intel Xeon).", "r²SCAN relaxations and responses to fields and strains, for 1 phase, in our DFT code (96 atoms): 574 s on 16 vCPUs (Intel Xeon).", "the phases relaxed again in PBEsol, in our DFT code, with steps from PET-MAD (96 atoms): 79 s on 8 vCPUs (Intel Xeon).", "PBEsol relaxations and responses to fields and strains, for 1 phase, in our DFT code (96 atoms): 564 s on 16 vCPUs (AMD EPYC 9755).", "the phases relaxed again in LDA, in our DFT code, with steps from PET-MAD (96 atoms): 42 s on 8 vCPUs (AMD EPYC).", "LDA relaxations and responses to fields and strains, for 1 phase, in our DFT code (96 atoms): 235 s on 16 vCPUs (AMD EPYC).", "HSE06 single points in our DFT code, with a search for lower electronic states (96 atoms): 119 s on 16 vCPUs (AMD EPYC)."]}